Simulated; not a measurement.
{"formula": "Rh2VGe", "space_group": "I4/mmm", "property": "magnetic moments under pressure", "method": {"name": "r²SCAN, from cells of slightly less and more volume with the shape and atoms relaxed, at 0 K", "program": "dft", "known_error": "In our tests of r²SCAN on three strongly magnetic metals, the net moment's fall with pressure was within 12% of the measured one in two of them, but three times too small in YFe₂, and in 29 crystals whose d ln m/d ln V was 1 or more, another meta-GGA found no magnetic order in half, and typically differed by a factor of two in the rest."}, "notes": ["The remaining notes are on the crystal's structure and ground state.", "r²SCAN can give a metal moments that are too large, or that the real one lacks, and can choose the wrong order."], "caution": "The crystal's structure or ground state is in some doubt; see the notes after the results.", "structure": {"cell": {"a": 3.917, "c": 7.125}, "sites": [["Rh", "4d", 0, 0.5, 0.25], ["V", "2a", 0, 0, 0], ["Ge", "2b", 0, 0, 0.5]], "relaxed_in": "r²SCAN", "starting_structure": "a calculated one from the Alexandria database"}, "values": {"log_moment_slope_with_log_volume": 1.15, "hydrostatic_bulk_modulus_GPa": 224}, "ground_state": {"method": "r²SCAN", "program": "dft", "energy_above_hull_meV_per_atom": 0, "magnetic_order": "ferromagnetic", "kind_of_order_is_decided_in_this_method": false}, "notes_on_the_results": {"notes": ["With 2% less and more volume (steps of 0.02 in ln V), and the shape and atoms relaxed, in the same magnetic order, the pressure changes by +4.70 and −4.25 GPa, which is a bulk modulus of 224 GPa. Each 1% of volume changes a by 0.36% and c by 0.28%.", "The integral of the spin density's size, which is 0.37 μB per atom, changes by −2.22% when squeezed and by +2.39% when stretched, so d ln m/d ln V is 1.15. The net moment changes by −0.022 and +0.023 μB per formula unit.", "The remaining notes are on the crystal's structure and ground state.", "The magnetic order is undecided, since an order that lay near or below parallel spins in rougher runs has no final run on this structure.", "A distortion to a lower symmetry shifts atoms by up to 0.10 Å, which is averaged out in the structure that is given."]}, "run_times": {"this_property": ["r²SCAN relaxation in a fixed cell, 8 runs (16 atoms, 480 k-points, spin-polarised): from 42 s (1 step) to 4.3 min (3 steps) on 16 vCPUs (AMD EPYC), summing to 12 min."]}}